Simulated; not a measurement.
{"material": "amorphous Si₆₂B₂₈Ca₁₀ oxynitride with 58% N", "family": "silicate glasses and oxynitrides", "design": {"base": "Si", "second": "Ca", "second_percent": 10, "third": "B", "third_percent": 28, "fourth": null, "fourth_percent": 0, "nitrogen": 58}, "nominal_atomic_percent": {"B": 11.84, "Ca": 4.23, "N": 33.47, "O": 24.24, "Si": 26.22}, "method": "One cell of this glass, which learned potentials quenched from the melt and DFT then relaxed. One cell's values scatter about the glass's. Springs kept the hot anions from pairing. So fast a quench leaves more disorder than a real glass has, and the composition may really crystallise or unmix. VASP then calculated the cells in r²SCAN+rVV10 at one k-point, without spin. A cell counts as relaxed if no force is over 0.15 eV/Å. A learned potential proposes how the ions follow a strain or a field, and directions in which it slides are pinned. That can leave one cell's modulus a fifth too high. The moduli are Voigt's averages, an upper bound. Neighbours are counted within 1.32 times the cation's usual distance to its three nearest anions, and their means are over the cations. The mean bond length averages each kind of bond's median. The formation energy is from the elements' crystals and molecules, whose runs had their own cutoff and k-meshes, with no correction. The electrons' responses are plain r²SCAN's. The spectrum is of independent electrons on a finer mesh, with the empty bands raised by HSE06's shift. Tauc's line is fitted where α is 30,000 to 200,000 per cm, and no gap is given where it ends well below the cells' lowest transitions. The index is at 633 nm, from ε∞ in a finite field, with that spectrum's dispersion.", "check_against_measurements": {"summary": "Against measurements on dense films and bulk glasses of oxides and oxynitrides, this method's mean error, and its root-mean-square error in a change, were: density 1% low and 5% (45 cases); Young's modulus 18% low and 21% (29 cases); index 1% high and 3% (34 cases); dielectric constant κ 3% low and 37% (76 cases); Tauc gap 13% low and 23% (31 cases, and 1 with no value). Over amorphous materials of all sorts, they were 1% high and 2% for 50 bond lengths, and 1% high and 13% for 53 coordination numbers. No formation energy or thermal conductivity was compared.", "properties": {"density": {"bar": "met", "least_change_taken_as_resolved": "12%"}, "Young's modulus": {"bar": "missed, with an error in a change of 21% (23% among films), against a bar of 11% and 64% for predicting no change", "least_change_taken_as_resolved": "26%"}, "refractive index": {"bar": "missed, with an error in a change of 4.1% among films, against a bar of 3.5% and 19% for predicting no change", "least_change_taken_as_resolved": "7%"}, "dielectric constant κ": {"bar": "missed, with an error in a change of 37% (45% among films), against a bar of 15% and 90% for predicting no change", "least_change_taken_as_resolved": "57%"}, "Tauc gap": {"bar": "missed, with an error in a change of 23%, against a bar of 9% and 39% for predicting no change", "least_change_taken_as_resolved": "26%"}, "mean bond length": {"bar": "missed, with an error in a change of 2.7% among films, against a bar of 2% and 22% for predicting no change", "least_change_taken_as_resolved": "4%"}, "mean coordination number": {"bar": "missed, with an error in a change of 13% (15% among films), against a bar of 10% and 69% for predicting no change", "least_change_taken_as_resolved": "17%"}}}, "caution": "Some of these results are doubtful; see the notes after them.", "atoms_in_the_cell": {"B": 12, "Ca": 5, "N": 34, "O": 24, "Si": 26}, "density_g_per_cm3": 2.733, "youngs_modulus_gpa": 153.409, "mean_coordination": 4.0, "mean_bond_length_angstrom": 1.788, "formation_energy_ev_per_atom": -1.78, "bulk_modulus_gpa": 106.084, "shear_modulus_gpa": 60.926, "failures": [], "structure_from_the_learned_potential": {"cubic_cell_side_angstrom": 10.54, "positions_angstrom": {"B": [[5.641, 0.353, 2.819], [6.933, 3.325, 6.175], [2.607, 2.522, 0.933], [9.521, 10.419, 5.657], [3.512, 1.256, 9.133], [6.342, 9.218, 3.38], [2.051, 5.027, 0.19], [2.929, 0.198, 0.153], [8.98, 6.201, 7.108], [2.107, 3.824, 2.345], [1.294, 7.471, 2.765], [5.729, 7.079, 4.777]], "Ca": [[4.84, 4.351, 10.258], [8.431, 7.167, 2.622], [0.517, 1.369, 9.082], [5.352, 0.82, 6.474], [1.724, 8.762, 6.368]], "N": [[9.038, 1.198, 5.223], [2.818, 6.644, 5.819], [3.982, 9.508, 5.81], [4.898, 9.659, 3.093], [8.515, 2.478, 2.795], [9.705, 5.314, 7.863], [0.11, 0.517, 2.354], [1.246, 2.124, 4.751], [6.04, 3.256, 7.351], [0.199, 9.933, 10.288], [2.702, 7.186, 2.818], [3.836, 4.916, 8.128], [4.939, 6.192, 4.03], [0.6, 4.248, 2.316], [0.747, 4.794, 10.091], [2.716, 3.971, 0.909], [0.222, 10.516, 6.371], [3.737, 3.459, 5.68], [6.508, 2.625, 4.986], [7.256, 5.193, 3.033], [3.814, 1.965, 8.011], [7.943, 0.643, 0.8], [2.485, 4.657, 3.677], [4.14, 7.896, 8.157], [6.529, 9.183, 6.948], [6.285, 9.374, 9.787], [2.328, 2.292, 2.327], [4.963, 5.861, 1.373], [3.68, 10.353, 9.535], [0.052, 2.682, 7.26], [6.702, 8.093, 4.358], [2.695, 1.607, 10.383], [8.336, 7.031, 6.415], [6.839, 0.258, 3.629]], "O": [[10.222, 7.314, 9.472], [7.202, 0.855, 7.995], [4.292, 1.297, 4.359], [0.368, 6.714, 3.578], [0.691, 4.58, 5.289], [6.891, 8.821, 2.06], [8.931, 4.775, 1.091], [5.415, 1.14, 1.69], [8.872, 9.275, 5.286], [5.505, 7.017, 6.132], [2.426, 10.073, 1.218], [6.812, 3.354, 1.058], [0.601, 8.365, 2.01], [8.351, 3.094, 8.787], [1.664, 6.596, 8.118], [10.058, 2.461, 0.532], [8.752, 9.355, 8.557], [8.212, 3.773, 6.282], [5.992, 2.085, 9.826], [2.244, 10.342, 3.839], [2.509, 6.299, 0.267], [4.945, 3.69, 3.091], [4.133, 8.208, 0.445], [8.585, 8.469, 0.446]], "Si": [[2.091, 3.593, 5.073], [9.305, 3.669, 7.516], [0.064, 1.641, 5.948], [0.808, 9.835, 1.291], [0.766, 5.132, 3.743], [3.674, 6.912, 1.309], [9.674, 8.78, 9.789], [6.602, 1.763, 0.783], [4.542, 8.856, 9.58], [9.34, 1.425, 1.664], [0.377, 5.988, 8.896], [3.27, 6.239, 4.255], [10.361, 4.077, 0.817], [7.772, 1.605, 4.158], [4.218, 3.482, 7.36], [7.622, 8.386, 5.791], [7.896, 3.983, 2.136], [4.844, 2.844, 4.447], [6.927, 2.374, 8.523], [3.203, 6.344, 7.488], [1.472, 1.191, 3.316], [3.822, 10.191, 4.273], [7.205, 9.781, 8.381], [5.586, 5.239, 2.792], [7.331, 9.505, 0.662], [4.934, 8.432, 6.727]]}}, "structure_relaxed_by_dft": {"cubic_cell_side_angstrom": 10.528, "positions_angstrom": {"B": [[5.629, 0.362, 2.841], [6.925, 3.343, 6.166], [2.611, 2.517, 0.91], [9.521, 10.413, 5.711], [3.512, 1.238, 9.089], [6.332, 9.188, 3.39], [2.06, 5.027, 0.187], [2.91, 0.197, 0.138], [8.957, 6.19, 7.114], [2.123, 3.809, 2.331], [1.281, 7.457, 2.749], [5.737, 7.045, 4.78]], "Ca": [[4.871, 4.381, 10.24], [8.448, 7.155, 2.575], [0.524, 1.304, 8.982], [5.404, 0.808, 6.424], [1.76, 8.78, 6.43]], "N": [[9.043, 1.204, 5.241], [2.803, 6.645, 5.822], [3.986, 9.496, 5.81], [4.897, 9.645, 3.108], [8.517, 2.486, 2.794], [9.688, 5.313, 7.878], [0.099, 0.514, 2.354], [1.242, 2.125, 4.729], [6.03, 3.257, 7.343], [0.208, 9.927, 10.269], [2.686, 7.18, 2.822], [3.802, 4.885, 8.134], [4.927, 6.179, 4.033], [0.61, 4.227, 2.292], [0.752, 4.794, 10.081], [2.743, 3.971, 0.898], [0.233, 0.016, 6.439], [3.729, 3.468, 5.665], [6.505, 2.63, 4.981], [7.251, 5.202, 3.036], [3.816, 1.916, 7.947], [7.928, 0.646, 0.796], [2.475, 4.661, 3.681], [4.124, 7.875, 8.146], [6.516, 9.175, 6.943], [6.27, 9.355, 9.77], [2.336, 2.277, 2.307], [4.959, 5.87, 1.372], [3.65, 10.322, 9.498], [0.079, 2.717, 7.247], [6.701, 8.071, 4.364], [2.685, 1.607, 10.34], [8.288, 6.98, 6.392], [6.83, 0.266, 3.66]], "O": [[10.199, 7.308, 9.468], [7.207, 0.859, 7.995], [4.284, 1.294, 4.344], [0.342, 6.688, 3.541], [0.66, 4.581, 5.272], [6.894, 8.809, 2.066], [8.919, 4.783, 1.08], [5.414, 1.147, 1.706], [8.876, 9.266, 5.347], [5.506, 6.989, 6.14], [2.421, 10.079, 1.222], [6.804, 3.361, 1.059], [0.586, 8.354, 1.994], [8.347, 3.09, 8.773], [1.661, 6.599, 8.12], [10.037, 2.45, 0.506], [8.746, 9.348, 8.542], [8.211, 3.788, 6.275], [5.972, 2.085, 9.816], [2.228, 10.321, 3.845], [2.494, 6.309, 0.285], [4.939, 3.689, 3.082], [4.124, 8.212, 0.449], [8.575, 8.471, 0.447]], "Si": [[2.079, 3.594, 5.075], [9.301, 3.678, 7.509], [0.075, 1.666, 5.941], [0.806, 9.829, 1.292], [0.756, 5.11, 3.716], [3.666, 6.923, 1.319], [9.665, 8.776, 9.778], [6.588, 1.767, 0.784], [4.523, 8.843, 9.563], [9.326, 1.425, 1.653], [0.378, 5.986, 8.895], [3.257, 6.228, 4.26], [10.345, 4.066, 0.803], [7.783, 1.612, 4.164], [4.204, 3.456, 7.35], [7.615, 8.369, 5.798], [7.893, 3.99, 2.142], [4.836, 2.846, 4.441], [6.914, 2.379, 8.515], [3.192, 6.321, 7.483], [1.473, 1.186, 3.298], [3.807, 10.171, 4.27], [7.196, 9.771, 8.373], [5.58, 5.239, 2.79], [7.307, 9.495, 0.663], [4.929, 8.406, 6.722]]}}, "notes_on_the_results": {"known_limit": "Over the 6 cells of amorphous Si₆₂B₂₈Ca₁₀ oxynitride with 58% N, 7 of the 72 B atoms have only two neighbours. The learned potential's fast quench often leaves such atoms, so boron's coordination here, and the properties that depend on it, needn't be a real glass's."}, "run_times": ["melt and quench on the learned potential PET-MAD-S 1.6 (with VASP's single points, to correct its pressure), 6 runs (101 to 102 atoms): 5,430 to 7,008 s each on 4 vCPUs (AMD EPYC).", "r²SCAN+rVV10 relaxation in VASP, 6 runs (101 to 102 atoms): 350 to 655 s each on 16 vCPUs (AMD EPYC, Intel Xeon).", "r²SCAN response to a field in VASP, 4 runs (101 to 102 atoms): 1,300 to 1,576 s each on 16 vCPUs (AMD EPYC, Intel Xeon).", "r²SCAN+rVV10 force constants in VASP, 4 runs (101 to 102 atoms): 438 to 609 s each on 16 vCPUs (AMD EPYC, Intel Xeon).", "r²SCAN+rVV10 elastic constants in VASP, 6 runs (101 to 102 atoms): 497 to 1,088 s each on 16 vCPUs (AMD EPYC, Intel Xeon).", "HSE06 levels in VASP, 4 runs (101 to 102 atoms): 98 to 157 s each on 16 vCPUs (AMD EPYC).", "r²SCAN optical spectrum in VASP, 4 runs (101 to 102 atoms): 353 to 1,262 s each on 16 vCPUs (AMD EPYC, Intel Xeon)."]}